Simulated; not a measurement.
{"series": "A metal's adatom takes a ligand from the terrace and desorbs (the metal and its face: W on W(110); the element that it takes: F; the atoms of that element that it already has: 3; the atoms of that element on the cell's terrace: 4)", "what_changes": "its other ligands, which are O atoms", "about": "These values are gathered from the members' own records, and the series may have further members that aren't given here. A pair of members is compared in the methods that have both. The methods disagree on it if two put it in opposite orders, each by more than any stated margin, and it's otherwise too close to tell if one is within that margin. Signs are counted likewise. A percentage is null where the mean size is within the margin. Agreement between methods doesn't show that they're right.", "quantities": [{"quantity": "the barrier to the ligand's uptake, from the lowest earlier minimum, in eV", "methods_and_checks": ["Plane-wave PAW DFT on slabs in the DFT code, with no zero-point terms. A learned potential proposed the structures, r²SCAN+rVV10 converged them, and any other method is a single point on those. This sort of step hasn't been checked against measurements. In a related check of 14 measured bonds of H, O, Cl and I atoms to metals, r²SCAN+rVV10 overbound by a mean 12% (28% in the four with a halogen), where RPBE erred by 5%. RPBE has no dispersion term, so can put a state that dispersion binds, as it does a large adsorbed molecule, far too high. The methods' agreement is therefore also counted without it. Each member's path starts from just one arrangement. So a difference of several tenths of an eV, or as much as a barrier itself, may only reflect the side from which the ligand comes, or a missed path."], "members": [{"member": "0", "note": "Its own record lists a doubt. It counts from a form of the surface 0.19 eV below the prepared one. ", "r²SCAN+rVV10": 1.21, "rev-vdW-DF2": 1.1, "RPBE": 1.15}, {"member": "1", "note": "Its own record lists a doubt. It counts from a form of the surface 0.14 eV below the prepared one. The barrier counts from before a move of 3.0 Å to the path's start, whose own saddle wasn't located.", "r²SCAN+rVV10": 1.1, "rev-vdW-DF2": 1.03, "RPBE": 1.08}], "agreement": {"margin": 0.03, "all methods but RPBE": {"on_each_member's_sign": {"agree": 2, "disagree": 0}, "on_each_pair's_order": {"agree": 1, "disagree": 0}}, "all methods": {"on_each_member's_sign": {"agree": 2, "disagree": 0}, "on_each_pair's_order": {"agree": 1, "disagree": 0}}, "rev-vdW-DF2 against r²SCAN+rVV10": {"on_each_member's_sign": {"agree": 2, "disagree": 0}, "on_each_pair's_order": {"agree": 1, "disagree": 0}, "mean_difference": -0.09, "mean_absolute_difference_as_percent_of_the_mean_size": 7.8, "mean_absolute_difference_in_changes_between_members_as_percent_of_their_mean_size": 36.4}, "RPBE against r²SCAN+rVV10": {"on_each_member's_sign": {"agree": 2, "disagree": 0}, "on_each_pair's_order": {"agree": 1, "disagree": 0}, "mean_difference": -0.04, "mean_absolute_difference_as_percent_of_the_mean_size": 3.5, "mean_absolute_difference_in_changes_between_members_as_percent_of_their_mean_size": 36.4}}}, {"quantity": "the reaction energy of the ligand's uptake, to the lowest adsorbed product found, in eV", "methods_and_checks": ["Plane-wave PAW DFT on slabs in the DFT code, with no zero-point terms. A learned potential proposed the structures, r²SCAN+rVV10 converged them, and any other method is a single point on those. This sort of step hasn't been checked against measurements. In a related check of 14 measured bonds of H, O, Cl and I atoms to metals, r²SCAN+rVV10 overbound by a mean 12% (28% in the four with a halogen), where RPBE erred by 5%. RPBE has no dispersion term, so can put a state that dispersion binds, as it does a large adsorbed molecule, far too high. The methods' agreement is therefore also counted without it."], "members": [{"member": "0", "note": "Its own record lists a doubt. It counts from a form of the surface 0.19 eV below the prepared one.", "r²SCAN+rVV10": 0.45, "rev-vdW-DF2": 0.38, "RPBE": 0.37}, {"member": "1", "note": "Its own record lists a doubt. It counts from a form of the surface 0.14 eV below the prepared one.", "r²SCAN+rVV10": 0.87, "rev-vdW-DF2": 0.79, "RPBE": 0.79}], "agreement": {"margin": 0.03, "all methods but RPBE": {"on_each_member's_sign": {"agree": 2, "disagree": 0}, "on_each_pair's_order": {"agree": 1, "disagree": 0}}, "all methods": {"on_each_member's_sign": {"agree": 2, "disagree": 0}, "on_each_pair's_order": {"agree": 1, "disagree": 0}}, "rev-vdW-DF2 against r²SCAN+rVV10": {"on_each_member's_sign": {"agree": 2, "disagree": 0}, "on_each_pair's_order": {"agree": 1, "disagree": 0}, "mean_difference": -0.075, "mean_absolute_difference_as_percent_of_the_mean_size": 11.4, "mean_absolute_difference_in_changes_between_members_as_percent_of_their_mean_size": 2.4}, "RPBE against r²SCAN+rVV10": {"on_each_member's_sign": {"agree": 2, "disagree": 0}, "on_each_pair's_order": {"agree": 1, "disagree": 0}, "mean_difference": -0.08, "mean_absolute_difference_as_percent_of_the_mean_size": 12.1, "mean_absolute_difference_in_changes_between_members_as_percent_of_their_mean_size": 0.0}}}, {"quantity": "the desorption energy of the lowest adsorbed product found, in eV", "methods_and_checks": ["Plane-wave PAW DFT on slabs in the DFT code, with no zero-point terms. A learned potential proposed the structures, r²SCAN+rVV10 converged them, and any other method is a single point on those. This sort of step hasn't been checked against measurements. In a related check of 14 measured bonds of H, O, Cl and I atoms to metals, r²SCAN+rVV10 overbound by a mean 12% (28% in the four with a halogen), where RPBE erred by 5%. RPBE has no dispersion term, so can put a state that dispersion binds, as it does a large adsorbed molecule, far too high. The methods' agreement is therefore also counted without it."], "members": [{"member": "0", "note": "Its own record lists a doubt.", "r²SCAN+rVV10": 5.0, "rev-vdW-DF2": 4.45, "RPBE": 3.23}, {"member": "1", "note": "Its own record lists a doubt.", "r²SCAN+rVV10": 3.54, "rev-vdW-DF2": 2.99, "RPBE": 1.51}], "agreement": {"margin": 0.03, "all methods but RPBE": {"on_each_member's_sign": {"agree": 2, "disagree": 0}, "on_each_pair's_order": {"agree": 1, "disagree": 0}}, "all methods": {"on_each_member's_sign": {"agree": 2, "disagree": 0}, "on_each_pair's_order": {"agree": 1, "disagree": 0}}, "rev-vdW-DF2 against r²SCAN+rVV10": {"on_each_member's_sign": {"agree": 2, "disagree": 0}, "on_each_pair's_order": {"agree": 1, "disagree": 0}, "mean_difference": -0.55, "mean_absolute_difference_as_percent_of_the_mean_size": 12.9, "mean_absolute_difference_in_changes_between_members_as_percent_of_their_mean_size": 0.0}, "RPBE against r²SCAN+rVV10": {"on_each_member's_sign": {"agree": 2, "disagree": 0}, "on_each_pair's_order": {"agree": 1, "disagree": 0}, "mean_difference": -1.9, "mean_absolute_difference_as_percent_of_the_mean_size": 44.5, "mean_absolute_difference_in_changes_between_members_as_percent_of_their_mean_size": 17.8}}}, {"quantity": "the reaction energy, to the product in the gas, in eV", "methods_and_checks": ["Plane-wave PAW DFT on slabs in the DFT code, with no zero-point terms. A learned potential proposed the structures, r²SCAN+rVV10 converged them, and any other method is a single point on those. This sort of step hasn't been checked against measurements. In a related check of 14 measured bonds of H, O, Cl and I atoms to metals, r²SCAN+rVV10 overbound by a mean 12% (28% in the four with a halogen), where RPBE erred by 5%. RPBE has no dispersion term, so can put a state that dispersion binds, as it does a large adsorbed molecule, far too high. The methods' agreement is therefore also counted without it."], "members": [{"member": "0", "note": "Its own record lists a doubt. It counts from a form of the surface 0.19 eV below the prepared one.", "r²SCAN+rVV10": 5.44, "rev-vdW-DF2": 4.83, "RPBE": 3.6}, {"member": "1", "note": "Its own record lists a doubt. It counts from a form of the surface 0.14 eV below the prepared one.", "r²SCAN+rVV10": 4.41, "rev-vdW-DF2": 3.78, "RPBE": 2.3}], "agreement": {"margin": 0.03, "all methods but RPBE": {"on_each_member's_sign": {"agree": 2, "disagree": 0}, "on_each_pair's_order": {"agree": 1, "disagree": 0}}, "all methods": {"on_each_member's_sign": {"agree": 2, "disagree": 0}, "on_each_pair's_order": {"agree": 1, "disagree": 0}}, "rev-vdW-DF2 against r²SCAN+rVV10": {"on_each_member's_sign": {"agree": 2, "disagree": 0}, "on_each_pair's_order": {"agree": 1, "disagree": 0}, "mean_difference": -0.62, "mean_absolute_difference_as_percent_of_the_mean_size": 12.6, "mean_absolute_difference_in_changes_between_members_as_percent_of_their_mean_size": 1.9}, "RPBE against r²SCAN+rVV10": {"on_each_member's_sign": {"agree": 2, "disagree": 0}, "on_each_pair's_order": {"agree": 1, "disagree": 0}, "mean_difference": -1.98, "mean_absolute_difference_as_percent_of_the_mean_size": 40.1, "mean_absolute_difference_in_changes_between_members_as_percent_of_their_mean_size": 26.2}}}]}